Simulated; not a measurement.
{"formula": "SnBi2As3", "space_group": "I4/mmm", "property": "optical response and colour of a metal", "method": {"name": "r²SCAN+rVV10", "program": "dft", "known_error": "In our tests on 21 metals, its reflectance near 633 nm missed the measured one by 4 percentage points in the median, but by 19 to 28 in copper, TiN and AuAl₂, and in an earlier test by 38 in VN."}, "notes": ["The spectrum is that of independent particles, without local fields or spin–orbit coupling. The free electrons' damping isn't calculated, but taken as 0.1 eV. The transitions between bands are smeared by 0.1 eV, and their lifetimes, which would smooth peaks and dips, are left out.", "A reflectance is a flat surface's at normal incidence, and the colour is that of its mirror reflection in daylight. They and ε are means over polarisations. The film is free-standing and has that mean ε, and the sunlight is AM1.5G. The sphere is far smaller than the wavelength, and a value for a range is a mean over photon energy.", "The lowest plasmon is taken as the first energy at which ε₁ rises through zero with an ε₂ under 2, or under 5 if that zero is sharp. The strongest peak of energy loss can lie far higher."], "structure": {"cell": {"a": 4.166, "c": 17.678}, "sites": [["Sn", "2a", 0, 0, 0], ["Bi", "4e", 0, 0, 0.3338], ["As", "2b", 0, 0, 0.5], ["As", "4e", 0, 0, 0.1629]], "relaxed_in": "r²SCAN+rVV10", "starting_structure": "a calculated one from the Alexandria database"}, "values": {"unscreened_plasma_energy_of_free_electrons_eV": 5.91, "least_unscreened_plasma_energy_over_polarisations_eV": 5.69, "polarisation_of_plasmon_and_onset": "along c", "lowest_plasmon_eV": 5.78, "interband_onset_eV": null, "reflectance_percent": {"450 nm": 89, "550 nm": 88, "633 nm": 88, "650 nm": 88}, "permittivity_at_633_nm": {"ε1": -46, "ε2": 24}, "interband_ε2": {"0.5 eV": 238, "0.75 eV": 173, "1 eV": 123, "1.25 eV": 94, "1.5 eV": 62, "2 eV": 22, "3 eV": 5.3, "5 eV": 1.1}, "plasmonic_quality_−ε1/ε2_at_633_nm": 1.9, "colour_CIELAB": {"L*": 95, "a*": 0, "b*": -1, "C*": 1}, "sunlight_absorbed_by_an_opaque_piece_percent": 14, "daylight_through_a_10_nm_film_percent": 11, "width_of_hyperbolic_range_eV": 0.0, "absorption_of_a_small_sphere_in_water_um2_per_um3": {"400 to 700 nm": 3.9, "700 to 1350 nm": 1.1}, "mean_interband_ε2_from_800_to_2500_nm": 136}, "ground_state": {"method": "r²SCAN+rVV10", "program": "dft", "energy_above_hull_meV_per_atom": 52, "magnetic_order": "none"}, "notes_on_the_results": {"notes": ["The free electrons' plasma energy is 5.91 eV (5.7 across c and 6.3 along c). The plasmon is given for light polarised along c, where the crystal conducts best. That polarisation's ε₁ first rises through zero at 0.48 eV, but with an ε₂ of 88 that is too damped to count as a plasmon. The lowest zero that is sharp, or has little loss, is the plasmon at 5.78 eV. By axis, the lowest plasmons are: none under 8 eV (a zero at 0.32 eV is too damped) across c and 5.78 eV (a zero at 0.48 eV is too damped) along c.", "Up to 8 eV, the mean ε₂ of the transitions between bands has local peaks of 242 at 0.6 eV and 6.0 at 6.8 eV. For light polarised along c, the ε₂ of the transitions between bands is already over 1 at 0.3 eV, the lowest energy that is looked at, so no onset is given. A clear window, in which it stays under 1 just above the plasmon, is looked for only where the plasmon lies under 5 eV.", "At 633 nm, depending on the polarisation, it reflects 87% across c and 89% along c, a contrast of 2 points.", "The absorption of a small sphere of it in water has no strong, clear peak between 0.5 and 5 eV, but rises to 480 μm² per μm³ by 5 eV. The sphere's plasmon needs ε₁ near −3.5 and a small ε₂.", "From 0.55 eV to 0.82 eV, ε₁ is negative for one polarisation and positive for another, and that is the widest of several such stretches. But to count as hyperbolic it has to be larger in size than ε₂ in both, and no such range is 0.05 eV wide. Within that stretch it comes nearest at 0.67 eV, where ε is −110 + 245i across c and 71 + 165i along c.", "The remaining notes are on the crystal's structure and ground state.", "Spin–orbit coupling takes the ground state's density of states at the Fermi level from 0.39 to 0.52 per eV per atom."]}, "run_times": {"this_property": ["r²SCAN+rVV10 single point with independent-particle optics (6 atoms, 512 k-points, 88 bands, k·p interpolation between the k-points): 85 s on 4 vCPUs (Intel Xeon)."]}}